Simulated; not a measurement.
{"formula": "MgHgSn2As4", "space_group": "I-4", "property": "Pockels effect", "method": {"name": "r²SCAN perturbation theory for χ⁽²⁾, the Raman tensors and the Born charges, and r²SCAN+rVV10 finite displacements for the vibrations at Γ, in a clamped cell at 0 K and at low optical frequency", "program": "The DFT code, with our own scripts for combining those by Veithen, Gonze and Ghosez's formula", "known_error": "The error of these figures isn't known, since our tests against measurement counted no such run."}, "notes": ["If spin–orbit coupling, which this response leaves out, makes the real gap narrower than r²SCAN's is without it, the electrons' response is probably larger, and if it closes or inverts the gap these values don't hold.", "The remaining notes are on the crystal's structure and ground state.", "The ground state's two gaps alone don't show whether spin–orbit coupling has inverted the bands."], "caution": "Some of these results are doubtful; see the notes after them.", "values": {"largest_r_pm_per_V": null, "largest_n3r_pm_per_V": null, "largest_n3r_over_the_permittivity_along_the_field_pm_per_V": null}, "structure": {"cell": {"a": 6.095, "c": 11.921}, "sites": [["Mg", "2a", 0, 0, 0], ["Hg", "2c", 0, 0.5, 0.25], ["Sn", "2b", 0, 0, 0.5], ["Sn", "2d", 0, 0.5, 0.75], ["As", "8g", 0.2467, 0.2518, 0.8766]], "relaxed_in": "r²SCAN+rVV10", "starting_structure": "a calculated one from the Open Quantum Materials Database"}, "ground_state": {"method": "r²SCAN+rVV10", "program": "dft", "energy_above_hull_meV_per_atom": 13, "magnetic_order": "none"}, "notes_on_the_results": {"notes": ["This run failed a check, so its figures are only in these notes, as calculated, and aren't given as values. In r²SCAN+rVV10 the gap is only 0.17 eV, under our limit of 0.3 eV, below which a response of third order may be far off. In r²SCAN+rVV10 the least direct gap is only 0.17 eV, under our limit of 0.7 eV, below which a response of third order depends strongly on the gap, and may not be converged. In r²SCAN+rVV10 the least direct gap is only 0.17 eV, under our limit of 0.3 eV, below which the response to a field may not be converged.", "The electrons' response keeps r²SCAN's own gap, which is about 0.2 eV on its k-mesh, though a mesh can miss the band edges. The cell is clamped, as above its acoustic resonances, so the part that a piezoelectric strain adds is left out.", "r in pm/V, with its electrons' and its ions' parts in brackets, and x, y and z along a, b and c: r₆₃ = +7.21 (+8.87, −1.66), r₄₁ = +6.37 (+8.69, −2.32), r₁₃ = +1.45 (+1.21, +0.24), r₅₁ = +1.40 (+1.18, +0.21), and symmetry gives the rest.", "The largest coefficient for any polarisation of the light and direction of the field is 7.89 pm/V, for light polarised at θ = 59° from z and φ = 39° from x, and a field at θ = 47° from z and φ = 38° from x. The clamped permittivity along that field is 18.4.", "Of that coefficient, taken as positive, the electrons give +10.1 pm/V and the ions −2.23. The ions' largest parts come from the vibrations at 42 cm⁻¹ (+0.64 pm/V, with its kinetic energy 55% on Hg, 28% on Sn and 17% on As), 287 cm⁻¹ (−0.58 pm/V, with 74% on Mg and 25% on As) and 208 cm⁻¹ (−0.58 pm/V, with 50% on As and 44% on Sn).", "The electrons' refractive index n at low frequency is 3.797 for light polarised across c and 3.838 along it. A field E changes the refractive index n by −n³rE/2.", "The product n³r reaches 436 pm/V, for about the same light and field as r.", "The ratio of n³r to the clamped permittivity along the field reaches 23.8 pm/V, for about the same light and field as r.", "The remaining notes are on the crystal's structure and ground state.", "In r²SCAN+rVV10, a gap as narrow as this crystal's is often half the real one, or less."]}, "run_times": {"this_property": ["r²SCAN DFPT Raman tensors and χ⁽²⁾ with their ground state (8 atoms, 4×4×4 k-mesh, 8×8×8 k-mesh for the density and further k-points of its own for the field's response): 50 min on 16 vCPUs (AMD EPYC).", "r²SCAN+rVV10 finite-difference Γ-point phonons with their ground state (8 atoms, 200 k-points): 2.1 min on 16 vCPUs (AMD EPYC).", "r²SCAN DFPT permittivity and Born charges with their ground state (8 atoms, 200 k-points, 8×8×8 k-mesh for the density and further k-points of its own for the field's response): 3.6 min on 16 vCPUs (Intel Xeon).", "Together these used 15 vCPU-hours."]}}